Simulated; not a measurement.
{"formula": "LiLuW2O8", "space_group": "P2/c", "property": "lattice thermal conductivity", "of": {"temperature_K": 300}, "method": {"name": "the phonons' Boltzmann equation with three-phonon, four-phonon and isotope scattering, and wave-like tunnelling between branches, on forces from r²SCAN", "program": "Our DFT code, phono3py 4.13 and FourPhonon 1.3, with our own scripts for the force constants", "known_error": "In our test of r²SCAN near 300 K on 44 crystals that are bonded in three dimensions, it lay typically 13% above single crystals' measured values and 50% above polycrystals', and one in ten was off by a factor of 2."}, "notes": ["The crystal is taken as perfectly ordered, and any mixing of its elements on one kind of site, as in a solid solution, would usually lower the conductivity, and greatly if their masses differ widely.", "The conductivity is a mean over directions, for the perfect lattice as it is at 0 K, whether or not that survives to this temperature.", "The force constants were fitted to the forces in 70 randomly displaced supercells, with Born charges found by perturbation theory in our DFT code with r²SCAN.", "The strongest bonds set the cubic forces' share, which says little of a loosely held atom.", "The carriers' medians are weighted by the heat that each mode carries, and that of the free path needn't be the product of the other two. These medians follow whichever modes still carry the heat, so more scattering can raise them.", "Branches are counted from the lowest at each wavevector.", "The phonons' mesh has 315 wavevectors, and a listed mode's share of the heat is that of all its equivalent wavevectors together. The modes nearest Γ also stand for the longer waves that the mesh misses, so their shares, and those of the lowest frequencies, depend on the mesh.", "Tunnelling between branches is in the conductivity, and is left out of the shares of the heat and of the medians.", "An element's sites are numbered in the order in which the structure lists them.", "Wavevectors q are in the reciprocal axes of the conventional cell.", "The values leave out spin–orbit coupling.", "The remaining notes are on the crystal's structure and ground state.", "In a wide-gap oxide of Ti, V, Nb, Ta, Mo or W, the gap in r²SCAN is typically 0 to 15% below the measured edge of absorption, by our tests."], "structure": {"cell": {"a": 4.96, "b": 5.863, "c": 10.825, "beta": 115.05}, "sites": [["Li", "2e", 0, 0.2271, 0.25], ["Lu", "2f", 0.5, 0.8178, 0.25], ["W", "4g", 0.2654, 0.32, 0.0153], ["O", "4g", 0.1575, 0.3934, 0.5983], ["O", "4g", 0.2283, 0.1258, 0.1335], ["O", "4g", 0.2809, 0.136, 0.8865], ["O", "4g", 0.3446, 0.4056, 0.3885]], "relaxed_in": "r²SCAN", "starting_structure": "a calculated one from the Materials Project"}, "values": {"conductivity_W_per_m_K": 2.4, "conductivity_by_axis_W_per_m_K": {"a": 3.2, "b": 1.8, "c": 2.4}, "principal_conductivities_W_per_m_K": [1.8, 2.2, 3.2], "isotopically_pure_conductivity_W_per_m_K": 2.4, "conductivity_in_100_nm_grains_W_per_m_K": 2.0, "conductivity_by_axis_within_one_100_nm_grain_W_per_m_K": {"a": 2.8, "b": 1.4, "c": 2.0}, "frequency_below_which_heat_is_carried_in_100_nm_grains_cm-1": {"50%": 64, "90%": 351}, "percent_of_heat_by_the_lowest_three_branches_in_100_nm_grains": 46, "lattice_thermal_diffusivity_mm2_per_s": 0.94, "isochoric_heat_capacity_MJ_per_m3_K": 2.58, "heat_carriers": {"median_free_path_nm": 10, "median_speed_km_per_s": 2.0, "median_lifetime_ps": 5.3, "percent_of_heat_capacity_that_carries_half_the_heat": 1.5}, "frequency_below_which_heat_is_carried_cm-1": {"50%": 55, "90%": 295}, "percent_of_heat_by_frequency_cm-1": {"0 to 100": 72, "100 to 200": 13, "200 to 300": 5, "300 to 400": 3, "400 to 500": 1, "500 to 600": 1, "over 600": 5}, "percent_of_heat_by_branch": {"1": 14, "2": 25, "3": 16, "4": 5, "5": 6, "6": 3, "7 to 72": 31}, "modes_that_carry_the_most_heat": [{"branch": 2, "at": "q = (0, 1/7, 0)", "equivalent_wavevectors": 2, "frequency_cm-1": 24, "speed_km_per_s": 2.8, "lifetime_ps": 49, "percent_of_heat": 3.6}, {"branch": 3, "at": "q = (0, 0, 1/5)", "equivalent_wavevectors": 2, "frequency_cm-1": 33, "speed_km_per_s": 4.4, "lifetime_ps": 21, "percent_of_heat": 2.9}, {"branch": 2, "at": "q = (1/9, 0, 0)", "equivalent_wavevectors": 2, "frequency_cm-1": 23, "speed_km_per_s": 2.8, "lifetime_ps": 43, "percent_of_heat": 2.8}, {"branch": 1, "at": "q = (0, 1/7, 1/5)", "equivalent_wavevectors": 4, "frequency_cm-1": 22, "speed_km_per_s": 2.5, "lifetime_ps": 22, "percent_of_heat": 2.0}, {"branch": 3, "at": "q = (1/9, 1/7, −1/5)", "equivalent_wavevectors": 4, "frequency_cm-1": 50, "speed_km_per_s": 4.1, "lifetime_ps": 8.0, "percent_of_heat": 2.0}, {"branch": 2, "at": "q = (1/9, 1/7, −1/5)", "equivalent_wavevectors": 4, "frequency_cm-1": 32, "speed_km_per_s": 2.7, "lifetime_ps": 16, "percent_of_heat": 1.7}, {"branch": 3, "at": "q = (1/9, 0, −1/5)", "equivalent_wavevectors": 2, "frequency_cm-1": 41, "speed_km_per_s": 4.6, "lifetime_ps": 9.2, "percent_of_heat": 1.6}, {"branch": 2, "at": "q = (0, 1/7, 1/5)", "equivalent_wavevectors": 4, "frequency_cm-1": 28, "speed_km_per_s": 2.5, "lifetime_ps": 17, "percent_of_heat": 1.5}], "heat_capacity_weighted_anharmonic_linewidth_percent_of_frequency": 3.1, "cubic_forces_at_classical_thermal_displacements_percent_of_harmonic": 15, "four_phonon_percent_of_heat_carrying_phonons_scattering": 6, "tunnelling_percent_of_conductivity": 16}, "ground_state": {"method": "r²SCAN", "program": "our DFT code", "energy_above_hull_meV_per_atom": 0, "magnetic_order": "none"}, "notes_on_the_results": {"notes": ["The direction of the lowest principal value lies along b.", "The conductivity would be 6% higher without four-phonon scattering, and 1% lower in the relaxation-time approximation.", "Our own correction for the longest sound waves, which phono3py's mesh samples poorly, gives 11% of the conductivity.", "The grains' walls are taken to scatter every phonon. The conductivity in grains includes 0.40 W/(m K) of tunnelling, which was calculated again with the walls' scattering added to the modes' widths. The values by axis within one grain include tunnelling.", "Tunnelling isn't calculated again for the mean values without four-phonon scattering and with one isotope of each element, but is held at 0.40 W/(m K).", "By the fitted force constants, the lowest optical mode at Γ is 47 cm⁻¹, with 55% of its kinetic energy on W, 31% on O (14% on O4 and 13% on O3) and 13% on Lu; and the lowest mode of the waves that double the cell, at q = (0, 0, 1/2), is 30 cm⁻¹, moving the atoms mostly along b, with 54% of its kinetic energy on W, 25% on Lu and 20% on O. Under 40 cm⁻¹ the fit can be off by tens of cm⁻¹, and can hide a weak instability. A mode can be low because its atoms are heavy, so these shares needn't show which atom is held most loosely.", "A separate calculation of its harmonic spectrum, by frozen waves, found no imaginary mode at its own wavevectors.", "The remaining notes are on the crystal's structure and ground state.", "An estimate puts this formula's other structure higher. It rests on a stored DFT result in VASP's r²SCAN, shifted by a fit to the scale of our DFT code's r²SCAN. Only the shift depends on a structure that a learned potential relaxed."]}, "run_times": {"this_property": ["Drawing of randomly displaced supercells: 3 s on 4 vCPUs (AMD EPYC).", "Our DFT code, r²SCAN single point, 74 runs: from 10 s (96 atoms, 4 k-points) to 32 s (120 atoms, 6 k-points) on 16 vCPUs, summing to 22 min.", "Our DFT code, r²SCAN DFPT permittivity and Born charges with their ground state (24 atoms, 36 k-points, further k-points of its own for the field's response): 18 s on 16 vCPUs (AMD EPYC).", "phono3py and FourPhonon, phonon Boltzmann transport with three-phonon scattering and randomly sampled four-phonon processes, after a fit of force constants to given forces (24 atoms, 315 three-phonon q-points): 7.7 min on 16 vCPUs (AMD EPYC).", "Together these used 8.0 vCPU-hours."]}}